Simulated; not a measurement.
{"formula": "Pd6Ga2Al", "space_group": "P4_2/mnm", "property": "optical response and colour of a metal", "method": {"name": "r²SCAN", "program": "dft", "known_error": "In our tests on 21 metals, its reflectance near 633 nm missed the measured one by 4 percentage points in the median, but by 19 to 28 in copper, TiN and AuAl₂, and in an earlier test by 38 in VN."}, "notes": ["The spectrum is that of independent particles, without local fields or spin–orbit coupling. The free electrons' damping isn't calculated, but taken as 0.1 eV. The transitions between bands are smeared by 0.1 eV, and their lifetimes, which would smooth peaks and dips, are left out.", "A reflectance is a flat surface's at normal incidence, and the colour is that of its mirror reflection in daylight. They and ε are means over polarisations. The film is free-standing and has that mean ε, and the sunlight is AM1.5G. The sphere is far smaller than the wavelength, and a value for a range is a mean over photon energy.", "The lowest plasmon is taken as the first energy at which ε₁ rises through zero with an ε₂ under 2, or under 5 if that zero is sharp."], "values": {"unscreened_plasma_energy_of_free_electrons_eV": 5.28, "least_unscreened_plasma_energy_over_polarisations_eV": 4.79, "polarisation_of_plasmon_and_onset": "across c", "lowest_plasmon_eV": null, "interband_onset_eV": null, "reflectance_percent": {"450 nm": 51, "550 nm": 55, "633 nm": 61, "650 nm": 62}, "permittivity_at_633_nm": {"ε1": -7.3, "ε2": 12}, "interband_ε2": {"0.5 eV": 77, "0.75 eV": 70, "1 eV": 34, "1.25 eV": 19, "1.5 eV": 15, "2 eV": 12, "3 eV": 9.0, "5 eV": 5.7}, "plasmonic_quality_−ε1/ε2_at_633_nm": 0.6, "colour_CIELAB": {"L*": 79, "a*": 2, "b*": 5, "C*": 5}, "sunlight_absorbed_by_an_opaque_piece_percent": 32, "daylight_through_a_10_nm_film_percent": 34, "width_of_hyperbolic_range_eV": 0.0, "absorption_of_a_small_sphere_in_water_um2_per_um3": {"400 to 700 nm": 24, "700 to 1350 nm": 4.5}, "mean_interband_ε2_from_800_to_2500_nm": 40}, "structure": {"cell": {"a": 7.962, "c": 4.103}, "sites": [["Pd", "4f", 0.3726, 0.3726, 0], ["Pd", "8i", 0.0249, 0.3197, 0], ["Ga", "4g", 0.2999, 0.7001, 0], ["Al", "2a", 0, 0, 0]], "relaxed_in": "r²SCAN", "starting_structure": "a calculated one from the Alexandria database"}, "ground_state": {"method": "r²SCAN", "program": "dft", "energy_above_hull_meV_per_atom": 44, "magnetic_order": "none"}, "notes_on_the_results": {"notes": ["The free electrons' plasma energy is 5.28 eV (5.5 across c and 4.8 along c). The plasmon is given for light polarised across c, where the crystal conducts best. That polarisation's ε₁ first rises through zero at 4.08 eV, but with an ε₂ of 5.9 that is too damped to count as a plasmon. That polarisation has no plasmon up to 24 eV.", "For light polarised across c, the ε₂ of the transitions between bands is already over 1 at 0.3 eV, the lowest energy that is looked at, so no onset is given.", "The absorption of a small sphere of it in water has no strong, clear peak between 0.5 and 5 eV, but rises to 65 μm² per μm³ by 5 eV. The sphere's plasmon needs ε₁ near −3.5 and a small ε₂.", "From 4.09 eV to 4.20 eV, ε₁ is negative for one polarisation and positive for another. But to count as hyperbolic it has to be larger in size than ε₂ in both, and no such range is 0.05 eV wide. Within that stretch it comes nearest at 4.14 eV, where ε is 0.14 + 6.0i across c and −0.14 + 6.6i along c."]}, "run_times": {"this_property": ["r²SCAN single point with independent-particle optics (18 atoms, 224 k-points, 112-point k-mesh for the optics, 278 bands, k·p interpolation between the k-points): 2.3 min on 4 vCPUs (AMD EPYC)."]}}